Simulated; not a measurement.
{"formula": "TiNb2Te4Se2", "space_group": "R3m", "property": "magnetic ground state among collinear orders", "method": {"name": "r²SCAN+rVV10", "program": "dft", "known_error": "On metals with no moment on V to Ni or in an f shell in our tests, it told rightly whether a magnet has a net moment or is an antiferromagnet in 4 of 7, gave moments to 7 of 18 that have no magnetic order, and made weak magnets' moments several times too large. Its competing phases and elements may have used any of our builds. Put on one zero, their energies agreed within 0.13 meV per atom in nine of ten, but about one magnetic run in fifty ended in another state."}, "notes": ["The moments are spins alone, and a site's is that within a sphere whose radius is about 0.4 of its atom's shortest bond.", "A label such as Nb1 counts that element's sites, in the structure's order.", "The values with spin–orbit coupling rest on a further run, with no atom moved and the spins started along c. All the others leave it out.", "r²SCAN+rVV10 can give a metal moments that are too large, or that the real one lacks, and can choose the wrong order."], "caution": "Some of these results are doubtful; see the notes after them.", "structure": {"cell": {"a": 3.63, "c": 60.897}, "sites": [["Ti", "3a", 0, 0, 0], ["Nb", "3a", 0, 0, 0.2251], ["Nb", "3a", 0, 0, 0.4422], ["Te", "3a", 0, 0, 0.0785], ["Te", "3a", 0, 0, 0.1393], ["Te", "3a", 0, 0, 0.5281], ["Te", "3a", 0, 0, 0.5889], ["Se", "3a", 0, 0, 0.3077], ["Se", "3a", 0, 0, 0.359]], "relaxed_in": "r²SCAN+rVV10", "starting_structure": "a calculated one from the Alexandria database"}, "values": {"magnetic_order": "ferromagnetic", "kind_of_order_is_decided_in_this_method": false, "net_moment_μB_per_formula_unit": 1.64, "magnetisation_T": 0.083, "site_moments_μB": {"Ti": -0.08, "Nb1": 0.58, "Nb2": 0.58}, "spin_polarisation_at_fermi_level_percent": -41, "with_spin_orbit": {"sizes_of_spin_moments_μB": {"Nb": 0.55}, "net_spin_moment_μB_per_formula_unit": 1.53}, "without_it_on_the_same_k_points": {"sizes_of_spin_moments_μB": {"Nb": 0.56}, "net_spin_moment_μB_per_formula_unit": 1.59}, "list_of_orders_from_another_structure_or_filling": [{"order": "spins opposed in none of the Nb2–Nb2 pairs at 3.63 Å, all of the Nb1–Nb2 pairs at 7.44 Å and none at 13.47 Å", "energy_meV_per_magnetic_atom": -2.2}, {"order": "spins opposed in none of the Nb2–Nb2 pairs at 3.63 Å, all of the Nb1–Nb2 pairs at 7.44 Å and all at 13.47 Å", "energy_meV_per_magnetic_atom": -0.5}, {"order": "parallel spins", "energy_meV_per_magnetic_atom": 0}]}, "ground_state": {"method": "r²SCAN+rVV10", "program": "dft", "energy_above_hull_meV_per_atom": 78}, "notes_on_the_results": {"notes": ["By their coarse meshes of k-points, the list's energies can be several meV off.", "The runs in the list of orders had another structure, spin state or filling of the orbitals than the ground state, so their energies don't measure the coupling of its spins.", "The polarisation is averaged over about 0.1 eV, and is negative since it favours the minority spin.", "The crystal's relaxation began in space group P3m1 with 9 atoms in the primitive cell, and didn't keep that symmetry.", "The magnetic order is undecided, since the lowest states are too close to rank with confidence. One of them has a net moment of 0.1 μB per formula unit, and the values are for another.", "This is the lowest state found from 30 collinear starts. The list's distances and energies, per Nb, are from rougher runs with fewer k-points, on one structure from earlier in the search, far from the final one. With the two compared states relaxed and with the full k-points, the best other state (spins opposed in none of the Nb2–Nb2 pairs at 3.63 Å, all of Nb1–Nb2 at 7.44 Å and all at 13.47 Å) lies 0.4 meV per Nb higher. The list leaves out further states, from +1.4 up.", "Parallel spins gain 53 meV per Nb on leaving the crystal's symmetry, under which the electrons share a degenerate level's orbitals equally. That comes from filling some of those orbitals rather than others, together with the distortion, and mostly from the filling if the atoms hardly move."]}}